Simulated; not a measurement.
{"formula": "Ba2MnGaSe5", "space_group": "Cmc2_1", "property": "plasma frequency and Fermi velocity", "method": {"name": "r²SCAN+rVV10", "program": "The DFT code and BoltzTraP2 26.3.1", "known_error": "In our tests on 28 metals, its plasma frequencies missed the measured ones by 13% in the median and were mostly too high, most of all in the magnets Fe and FeSn, at 1.7 and 2.6 times the measured."}, "notes": ["BoltzTraP2 interpolated the bands from 551 irreducible k-points. The sums over the Fermi surface are at 300 K, without spin–orbit coupling. The plasma frequency is Drude's, unscreened. All electrons are taken to have one mean free path λ, which isn't calculated. Correlations that make electrons heavier are left out.", "These are the figures of the magnetic order that is given, and can change much with that order.", "The remaining notes are on the crystal's structure and ground state.", "Without a U, r²SCAN+rVV10 can turn an insulating sulfide or selenide with moments into a metal, as r²SCAN did GaV₄S₈ in our tests, though most such metals had no gap in HSE06 either.", "r²SCAN+rVV10 can give a metal moments that are too large, or that the real one lacks, and can choose the wrong order."], "caution": "Some of these results are doubtful; see the notes after them.", "structure": {"cell": {"a": 4.119, "b": 18.338, "c": 13.066}, "sites": [["Ba", "4a", 0, 0.1206, 0], ["Ba", "4a", 0, 0.1367, 0.3749], ["Mn", "4a", 0, 0.2074, 0.6648], ["Ga", "4a", 0, 0.4349, 0.2564], ["Se", "4a", 0, 0.0612, 0.6487], ["Se", "4a", 0, 0.2926, 0.0419], ["Se", "4a", 0, 0.3097, 0.3126], ["Se", "4a", 0, 0.3419, 0.6836], ["Se", "4a", 0, 0.5036, 0.408]], "relaxed_in": "r²SCAN+rVV10", "starting_structure": "a calculated one from the Alexandria database"}, "values": {"plasma_frequency_eV": 0.84, "rms_fermi_velocity_1e5_m_per_s": 1.68, "resistivity_times_mean_free_path_1e-16_ohm_m2": 127, "lowest_plasma_frequency_eV": 0.43, "highest_plasma_frequency_eV": 0.99, "resistivity_times_mean_free_path_along_best_axis_1e-16_ohm_m2": 89.4, "resistivity_times_mean_free_path_along_worst_axis_1e-16_ohm_m2": 349, "spin_polarisation_of_current_percent": 100}, "ground_state": {"method": "r²SCAN+rVV10", "program": "dft", "energy_above_hull_meV_per_atom": 68, "magnetic_order": "ferromagnetic", "kind_of_order_is_decided_in_this_method": false}, "notes_on_the_results": {"notes": ["The plasma frequency is 0.99 eV along b, 0.99 along a and 0.43 along c, with a root mean square of 0.84.", "The resistivity times λ is 89.4 × 10⁻¹⁶ Ω m² along b, 105 along a and 349 along c, with a harmonic mean of 127.", "The mean plasma frequency is 0.84 eV for the majority spin and 0.00 eV for the minority spin, which add in squares. In these sums the two spins have 0.26 and 0.00 states per eV and atom. With one relaxation time, the current's spin polarisation is 100%, in favour of the majority spin.", "In this method it has few carriers, whose number rests on a slight overlap of the bands, so these figures are only rough.", "The remaining notes are on the crystal's structure and ground state.", "The magnetic order is undecided, since the lowest states are too close to rank with confidence."]}, "run_times": {"this_property": ["r²SCAN+rVV10 single point with band energies, 8 runs (18 atoms, 180 k-points, spin-polarised): from 81 s (bands at 44 k-points) to 4.6 min (bands at 320 k-points) on 16 vCPUs (AMD EPYC), summing to 26 min.", "BoltzTraP2, band interpolation and Boltzmann transport, 4 runs (18 atoms, 8 bands): from 2 s (44 irreducible k-points) to 6 s (551 irreducible k-points) on 4 vCPUs (AMD EPYC), summing to 15 s.", "Together these used 6.9 vCPU-hours."]}}